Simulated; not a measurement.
{"material": "ZrC on CdTe(001)", "family": "semiconductors under one contact", "design": {"semiconductor": "CdTe", "face": "(001)", "contact": "ZrC"}, "name": "ZrC on CdTe(001)", "semiconductor": "CdTe", "semiconductor_face": "(001)", "contact": "ZrC", "contact_structure": "rock salt", "contact_space_group": "Fm-3m", "spin": "none, so any magnetic order is left out", "terminating_element": null, "segregated_element": null, "method": "Periodic cells of alternating semiconductor and contact, each with two interfaces and its own orientation of the contact, which takes the strain. The learned potential PET-MAD chose each cell's endings and arrangement. Our DFT code then relaxed all but the semiconductor's middle in r²SCAN (PAW, 480 eV). A barrier joins r²SCAN's Fermi level to the bulk's HSE06 band edges through the electrostatic potential in that middle, with spin–orbit coupling in the valence edge. It and the interface energy are means of the cell's two interfaces. The interface energy is against the bulk semiconductor and the strained contact, whose strain energy is the learned potential's, at the chemical potentials given, which are in the middle of any range that is left free, and against the pure element for any added atoms. That with no reservoir has each cell at the potentials that favour it least, of those that the two crystals allow. A relaxation has settled once its forces are under 0.12 eV/Å and the next step promises under 0.03 eV, or once they are under 0.35 eV/Å and two steps have gained under 0.03 eV.", "check_against_measurements": {"summary": "The calculated electron barriers were compared with 84 published values, for cleanly laid metals and a few silicides on 16 semiconductors, and their difference between two semiconductors under one contact was 0.42 eV off (root mean square), or 0.38 eV without two partly finished cases. Diamond, SiC, GaN and ZnO were then set aside, as their barriers had been 0.6 to 1.2 eV off in separate checks of changing the contact, and on the other eleven it was 0.30 eV off, against 0.58 eV for predicting none, with barriers that were 0.16 eV too low on average, and nearly 0.4 eV on ZnS, ZnTe and CdTe. The difference between two contacts on one III–V crystal was worse than predicting none, and so was that between two nitrides or other such compounds on Si or Ge. On Ge, counting a later comparison, six of the seven contacts that were calculated under 0.35 eV measure 0.49 to 0.60. The ordered alloys, InAs, GaSb, AlSb, AlP, BP, BAs, BeTe, CdSe, the polar faces of CdS, compound contacts on any of these but Si and Ge, hole barriers, interface energies and the effect of changing the face are unchecked.", "properties": {"electron barrier": {"bar": "missed, with an error in a change of 0.42 eV, against a bar of 0.40 and 1.50 for predicting no change, once two partly finished cases are counted", "least_change_taken_as_resolved": "0.45 eV"}}, "failed": {"a barrier's change between two contacts on one III–V crystal": "an error in a change of 0.22 eV, against a bar of 0.40 and 0.17 for predicting no change", "a barrier's change between two nitrides or other such compounds on Si or Ge": "an error in a change of 0.36 eV, against a bar of 0.40 and 0.26 for predicting no change"}}, "notes": ["with one cell, the barrier is that of the arrangement found, and another search could give a different one", "every interface is clean and at 0 K; the search lets the outer 3 to 4 Å of each crystal mix, which for a reactive metal can take up most or all of the contact, as that may be only 11 Å thick", "the search is short and can miss the lowest arrangement, and the barriers have no image lowering or band bending", "the k-mesh is shifted to leave out the zone's centre, so states at a band's very edge aren't sampled; a negative barrier means that the Fermi level lies in the band, and its size is rough", "VASP supplied the band edges' small steps from the k-mesh to the true extrema, and the spin–orbit shift"], "caution": "Some of these results are doubtful; see the notes after them.", "electron_barrier_eV": 0.04, "hole_barrier_eV": 1.21, "hse06_band_gap_eV": 1.24, "interface_energy_J_per_m2": 0.78, "interface_energy_with_no_reservoir_J_per_m2": 2.0, "values_are": "means over the cells", "cells_without_a_result": 0, "barrier_standard_error_eV": 0.18, "barrier_standard_error_is": "from the difference between a cell's two interfaces", "chemical_potentials_against_the_elements_eV": {"Cd": -0.57, "Te": -0.57, "Zr": -1.07, "C": -1.07}, "cells": [{"contact_face": "(100)", "contact_strains_percent": [-1.5, -1.5], "area_angstrom2": 43.0, "formula": "C21Cd13Te17Zr25", "electron_barrier_eV": 0.04, "hole_barrier_eV": 1.21, "interface_energy_J_per_m2": 0.78, "rough_electron_barriers_at_the_semiconductors_upper_and_lower_faces_from_the_field_in_its_middle_eV": [-0.14, 0.22], "k_mesh": [4, 4, 1], "largest_force_eV_per_angstrom": 0.09, "relaxation_settled": true, "thickest_mixed_layer_angstrom": 0.4, "contact_atoms": 46, "contact_atoms_over_3.6_angstrom_from_the_semiconductors": 34, "structure_from_the_learned_potential": {"lattice_angstrom": [[4.639, 4.639, 0.0], [-4.639, 4.639, 0.0], [2.429, -1.286, 39.704]], "species": ["Zr", "Zr", "Zr", "C", "C", "C", "C", "Zr", "C", "Zr", "Zr", "Zr", "Zr", "C", "C", "Te", "Zr", "Te", "Cd", "Te", "Te", "Cd", "Cd", "Te", "Te", "Cd", "Cd", "Te", "Te", "Cd", "Cd", "Te", "Te", "Cd", "Cd", "Te", "Te", "Cd", "Cd", "Te", "Te", "Cd", "Cd", "Te", "Te", "Te", "Zr", "Zr", "C", "C", "Zr", "Zr", "C", "C", "C", "C", "Zr", "Zr", "Zr", "Zr", "Zr", "Zr", "Zr", "Zr", "C", "C", "C", "C", "Zr", "Zr", "Zr", "Zr", "C", "C", "C", "C"], "cartesian_positions_angstrom": [[-1.853, 4.613, -16.007], [2.781, 4.622, -15.951], [0.458, 2.305, -15.911], [-4.153, 4.61, -15.827], [0.45, 4.623, -15.818], [-1.849, 6.915, -15.822], [-1.864, 2.313, -15.805], [0.466, 6.93, -15.862], [2.817, 4.602, -13.658], [-4.247, 4.659, -13.6], [-1.903, 7.016, -13.587], [0.554, 4.557, -13.549], [-1.809, 2.196, -13.536], [0.459, 2.288, -13.529], [0.452, 6.962, -13.311], [-1.864, 4.673, -11.542], [0.332, 6.786, -11.165], [2.338, 4.842, -10.962], [0.229, 4.596, -8.804], [-0.02, 7.271, -8.183], [0.003, 1.983, -8.276], [-2.213, 2.334, -6.558], [2.205, 2.315, -6.542], [-2.32, 4.639, -4.92], [2.32, 4.639, -4.92], [4.639, 4.639, -3.28], [0.0, 4.639, -3.28], [0.0, 2.32, -1.64], [0.0, 6.959, -1.64], [2.32, 6.959, 0.0], [2.32, 2.32, 0.0], [-2.32, 4.639, 1.64], [2.32, 4.639, 1.64], [4.639, 4.639, 3.28], [0.0, 4.639, 3.28], [0.0, 2.32, 4.92], [0.0, 6.959, 4.92], [2.323, 6.947, 6.507], [2.303, 2.275, 6.556], [-2.272, 4.584, 8.219], [2.454, 4.652, 8.193], [0.158, 5.102, 9.647], [0.131, 9.101, 9.901], [-0.704, 6.933, 11.447], [0.538, 1.05, 12.588], [-1.72, 3.331, 12.61], [0.473, 7.867, 14.296], [-1.663, 5.749, 14.33], [2.864, 3.357, 14.394], [0.592, 5.624, 14.404], [0.657, 3.425, 14.42], [2.806, 5.568, 14.423], [-1.768, 5.634, 16.615], [0.589, 7.99, 16.616], [2.909, 5.674, 16.655], [0.55, 3.316, 16.657], [2.899, 3.328, 16.758], [0.562, 5.663, 16.761], [0.573, 1.01, 16.836], [-1.756, 3.339, 16.841], [2.882, 5.645, 19.106], [0.562, 7.965, 19.099], [0.58, 3.342, 19.098], [-1.741, 5.662, 19.109], [0.57, 5.651, 19.095], [2.89, 3.332, 19.092], [-1.749, 3.333, 19.067], [0.572, 1.012, 19.069], [2.897, 3.337, 21.45], [0.576, 5.658, 21.454], [0.568, 1.008, 21.448], [-1.752, 3.329, 21.45], [0.572, 3.328, 21.468], [-1.749, 5.65, 21.445], [2.894, 5.651, 21.467], [0.574, 7.972, 21.436]]}, "structure_relaxed_in_r2scan": {"lattice_angstrom": [[4.639, 4.639, 0.0], [-4.639, 4.639, 0.0], [2.414, -1.298, 39.804]], "species": ["Zr", "Zr", "Zr", "C", "C", "C", "C", "Zr", "C", "Zr", "Zr", "Zr", "Zr", "C", "C", "Te", "Zr", "Te", "Cd", "Te", "Te", "Cd", "Cd", "Te", "Te", "Cd", "Cd", "Te", "Te", "Cd", "Cd", "Te", "Te", "Cd", "Cd", "Te", "Te", "Cd", "Cd", "Te", "Te", "Cd", "Cd", "Te", "Te", "Te", "Zr", "Zr", "C", "C", "Zr", "Zr", "C", "C", "C", "C", "Zr", "Zr", "Zr", "Zr", "Zr", "Zr", "Zr", "Zr", "C", "C", "C", "C", "Zr", "Zr", "Zr", "Zr", "C", "C", "C", "C"], "cartesian_positions_angstrom": [[-1.837, 4.63, -16.058], [2.796, 4.633, -15.999], [0.48, 2.318, -15.979], [-4.143, 4.626, -15.913], [0.468, 4.636, -15.913], [-1.838, 6.938, -15.904], [-1.845, 2.324, -15.897], [0.482, 6.944, -15.949], [2.84, 4.632, -13.746], [-4.222, 4.665, -13.655], [-1.881, 7.027, -13.634], [0.572, 4.575, -13.606], [-1.786, 2.226, -13.61], [0.471, 2.303, -13.596], [0.466, 6.96, -13.316], [-1.841, 4.712, -11.545], [0.354, 6.71, -11.189], [2.269, 4.72, -10.878], [0.226, 4.566, -8.773], [-0.066, 7.264, -8.18], [-0.052, 1.956, -8.216], [-2.294, 2.333, -6.567], [2.175, 2.318, -6.544], [-2.32, 4.639, -4.92], [2.32, 4.639, -4.92], [4.639, 4.639, -3.28], [0.0, 4.639, -3.28], [0.0, 2.32, -1.64], [0.0, 6.959, -1.64], [2.32, 6.959, 0.0], [2.32, 2.32, 0.0], [-2.32, 4.639, 1.64], [2.32, 4.639, 1.64], [4.639, 4.639, 3.28], [0.0, 4.639, 3.28], [0.0, 2.32, 4.92], [0.0, 6.959, 4.92], [2.318, 6.924, 6.521], [2.305, 2.305, 6.564], [-2.275, 4.592, 8.165], [2.457, 4.652, 8.208], [0.126, 5.095, 9.628], [0.167, 9.135, 9.939], [-0.694, 6.925, 11.441], [0.542, 1.04, 12.616], [-1.718, 3.321, 12.622], [0.474, 7.875, 14.306], [-1.672, 5.73, 14.353], [2.867, 3.354, 14.44], [0.594, 5.615, 14.454], [0.656, 3.405, 14.419], [2.814, 5.567, 14.435], [-1.756, 5.639, 16.648], [0.591, 7.985, 16.652], [2.908, 5.662, 16.673], [0.552, 3.314, 16.685], [2.9, 3.322, 16.766], [0.567, 5.657, 16.756], [0.578, 1.004, 16.836], [-1.75, 3.334, 16.846], [2.885, 5.644, 19.133], [0.565, 7.96, 19.123], [0.585, 3.338, 19.12], [-1.736, 5.658, 19.129], [0.574, 5.65, 19.111], [2.892, 3.331, 19.102], [-1.744, 3.331, 19.073], [0.574, 1.012, 19.08], [2.903, 3.336, 21.478], [0.578, 5.657, 21.474], [0.572, 1.005, 21.476], [-1.752, 3.33, 21.48], [0.572, 3.33, 21.511], [-1.746, 5.648, 21.482], [2.897, 5.652, 21.497], [0.577, 7.973, 21.471]]}}], "notes_on_the_results": {"notes": ["in cell 1 the two interfaces together are rich in the semiconductor's anions, as the search could choose among a face's endings and add atoms; a real contact with fewer to draw on could have another barrier", "at electron barriers under 0.12 eV the Fermi level is inside r²SCAN's own conduction band, whose electrons may hold the barrier up", "the search could add or remove atoms at the chemical potentials given, as if from a reservoir, and the interface energy includes what that gained; had the two crystals been their only source, with pure elements left over, the same cells would give 2.00 J/m², or less if those elements reacted in turn", "the calculated gap is 0.2 to 0.4 eV narrower than the measured one"]}, "run_times": ["structure search with the learned potential PET-MAD (76 atoms): 340 s on 16 vCPUs (AMD EPYC).", "r²SCAN relaxation in our DFT code (76 atoms): 80 s on 16 vCPUs (Intel Xeon).", "r²SCAN single point in our DFT code (76 atoms): 256 s on 16 vCPUs (Intel Xeon)."]}